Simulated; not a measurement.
{"formula": "GaTiSnCl6", "space_group": "C2", "property": "relaxed structure and formation energy", "method": {"name": "r²SCAN+U+rVV10 (U = 1.4 eV on Ti)", "program": "dft", "known_error": "On oxides and halides with a U in our tests, it missed measured formation enthalpies by 0.03 eV per atom and volumes by 2% on average. Its competing phases and elements may have used any of our builds. Put on one zero, their energies agreed within 0.13 meV per atom in nine of ten, but about one magnetic run in fifty ended in another state."}, "notes": ["A learned potential took the relaxation's first steps, and DFT finished it. No distortion of lower symmetry was looked for, except any that an order of spins or orbitals brings, so the crystal may be unstable against one.", "The values with spin–orbit coupling rest on a further run, with no atom moved and the spins started along c. All the others leave it out.", "The hull is built from a list of measured and predicted phases of these elements, in the same method. Most of those were relaxed by a learned potential and then loosely by DFT, which in a few left the potential's cell as it was.", "The energies of the metals with a U, and of O₂, F₂ and Cl₂, each have a shift that is fitted to measured formation enthalpies.", "A label such as Cl1 counts that element's sites, in the structure's order.", "Our list of phases has no other structure of this formula, so none was compared.", "In our tests on five chlorides and bromides, the gap in r²SCAN with a U was up to 1.5 eV too narrow.", "r²SCAN+U+rVV10 can choose the wrong magnetic order, or give one to a crystal that really has none.", "A U can give moments to a compound with one d electron that really has none, as it does the metal SrVO₃, and VO₂, whose ions really pair.", "With a U, an order of the d orbitals can distort a crystal far more than it really does."], "caution": "Some of these results are doubtful; see the notes after them.", "structure": {"cell": {"a": 7.357, "b": 11.058, "c": 6.077, "beta": 91.56}, "sites": [["Ga", "2a", 0, 0, 0], ["Ti", "2b", 0, 0.3227, 0.5], ["Sn", "2b", 0, 0.6714, 0.5], ["Cl", "4c", 0.1461, 0.4861, 0.7252], ["Cl", "4c", 0.1669, 0.1682, 0.723], ["Cl", "4c", 0.2371, 0.3212, 0.2442]], "relaxed_in": "r²SCAN+U+rVV10 (U = 1.4 eV on Ti)", "before_relaxation": {"source": "a calculated one from the Alexandria database", "space_group": "P312", "cell": {"a": 6.944, "c": 6.346}, "sites": [["Ga", "1a", 0, 0, 0], ["Ti", "1d", "1/3", "2/3", 0.5], ["Sn", "1f", "2/3", "1/3", 0.5], ["Cl", "6l", 0.0421, 0.3832, 0.2768]]}}, "values": {"formation_energy_eV_per_atom": -1.344, "energy_above_hull_meV_per_atom": 85, "band_gap_eV": 1.56, "gap_is_direct": false, "least_direct_gap_eV": 1.66, "density_g_per_cm3": 3.02, "volume_Å3_per_atom": 27.45, "magnetic_order": "ferromagnetic", "kind_of_order_is_decided_in_this_method": false, "net_moment_μB_per_formula_unit": 1.0, "formation_energy_with_spin_orbit_eV_per_atom": -1.34, "band_gap_with_spin_orbit_eV": 1.56, "dimensions_of_bonding": 3, "is_polar": true, "nearest_neighbours_Å": {"Ti–Cl": 2.37, "Sn–Cl": 2.67, "Ga–Cl": 2.81}, "neighbours": {"Ga": "6 Cl (2 at 2.81, 2 at 3.06 and 2 at 3.16 Å) [GaCl₆ octahedron, uneven bonds, angles 73 to 104°]", "Ti": "6 Cl (2 at 2.37, 2 at 2.48 and 2 at 2.49 Å) [TiCl₆ octahedron, angles 87 to 93°]", "Sn": "6 Cl (2 at 2.67, 2 at 2.83 and 2 at 2.96 Å)", "Cl1": "1 Ti at 2.49 Å, 1 Sn at 2.67 Å (Ti–Cl–Sn 96°) and 1 Ga at 3.06 Å", "Cl2": "1 Ti at 2.48 Å, 1 Ga at 2.81 Å and 1 Sn at 2.83 Å", "Cl3": "1 Ti at 2.37 Å, 1 Sn at 2.96 Å and 1 Ga at 3.16 Å"}, "shortest_distances_of_other_pairs_Å": {"Ti–Sn": 3.86}, "lowest_mixture_of_other_formulas": [{"formula": "TiCl3", "space_group": "P-1", "share_of_atoms": 0.444, "formation_energy_eV_per_atom": -1.898, "structure_is_from": "the Materials Project"}, {"formula": "Ga2SnCl8", "space_group": "C2/c", "share_of_atoms": 0.306, "formation_energy_eV_per_atom": -1.271, "structure_is_from": "Alexandria"}, {"formula": "GaCl2", "space_group": "C2/m", "share_of_atoms": 0.167, "formation_energy_eV_per_atom": -1.184, "structure_is_by_analogy": true}, {"formula": "Sn", "share_of_atoms": 0.083}], "energy_above_that_mixture_meV_per_atom": 85}, "notes_on_the_results": {"notes": ["The lowest orders that were compared lie within 1 meV per magnetic atom of each other, so in this method the crystal would order only below about 10 K, if at all, unless other pairs of spins couple more strongly.", "The crystal's relaxation began in space group P312 with 9 atoms in the primitive cell, and didn't keep that symmetry.", "Through its 6 Cl, Ga shares corners with 6 Ti and 6 Sn. Through its 6 Cl, Ti shares edges with 3 Sn, and corners with 6 Ga. Through its 6 Cl, Sn shares edges with 3 Ti, and corners with 6 Ga.", "The formation energy is relative to α-Ga, Ti's fitted energy, grey Sn and Cl₂'s fitted energy.", "The GaCl₂ in the mixture lies 30 meV per atom below a measured form, which is in space group Pnna (COD 2107309).", "The magnetic order is undecided, since the lowest states are too close to rank with confidence.", "The gap depends on the order: in r²SCAN+U+rVV10 and on the same k-points, another state, with opposed spins and no net moment, has a gap that is 0.16 eV wider.", "Occupations of the d shells' natural orbitals, out of 1 for each spin, with U = 1.4 eV on Ti: Ti, majority 0.99, 0.29, 0.20, 0.13, 0.12 and minority 0.24, 0.19, 0.10 × 2, 0.06.", "The electrons with a U may settle in several states, and this is the lowest that a search found in this cell. The orbitals with a U have less symmetry than the starting structure, and the atoms were free to follow.", "The band gap is indirect, from the zone-boundary point k = (0, 1, 0) to a point near k = (0.37, 0.03, −0.05). Both edges of the gap belong to the majority spin. The least direct gap within one spin lies at the zone-boundary point k = (0, 1, 0). Here k is in the reciprocal axes of the conventional cell."]}, "run_times": {"relaxation_and_ground_state": ["The learned potential PET-MAD, first guess at the structure, which DFT may not use (9 atoms): 8 s on 4 vCPUs (Intel Xeon).", "r²SCAN+U+rVV10 single point (9 atoms, 4×4×4 k-mesh, spin-polarised): 75 s on 4 vCPUs (Intel Xeon).", "r²SCAN+U+rVV10 search for the lowest filling of the orbitals, 3 runs (9 atoms, 12 k-points, spin-polarised, light settings): 24 s to 3.0 min each on 4 vCPUs (Intel Xeon), summing to 5.7 min.", "r²SCAN+U+rVV10 single point, 20 runs: from 8 s (9 atoms, 24 k-points, light settings) to 64 s (9 atoms, 96 k-points, spin-polarised, light settings) on 4 vCPUs (Intel Xeon), summing to 10 min.", "r²SCAN+U+rVV10 single point, 5 runs (18 atoms, spin-polarised, light settings): from 7 s (24 k-points) to 43 s (48 k-points) on 16 vCPUs, summing to 2.0 min.", "r²SCAN+U+rVV10 relaxation, 5 runs (spin-polarised): from 15 s (9 atoms, 150 k-points, 2 steps) to 48 s (9 atoms, 40 k-points, 9 steps) on 16 vCPUs (Intel Xeon), summing to 2.8 min.", "r²SCAN+U+rVV10 single point with band energies, 3 runs (9 atoms, 192 k-points, spin-polarised): from 25 s (bands at 15 k-points) to 37 s (bands at 102 k-points) on 16 vCPUs (Intel Xeon), summing to 88 s.", "r²SCAN+U+rVV10 single point with band energies (9 atoms, 24 k-points, bands at 20 k-points, spin-polarised): 49 s on 4 vCPUs (Intel Xeon).", "r²SCAN+U+rVV10+SOC single point with band energies (9 atoms, 24 k-points, bands at 20 k-points): 41 s on 16 vCPUs (Intel Xeon).", "Together these used 3.1 vCPU-hours."]}}